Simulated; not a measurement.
{"formula": "ScI3", "space_group": "R-3", "property": "point defect", "of": {"defect": "Hf on Sc's site"}, "method": {"name": "HSE06 supercell at one k-point, with the atoms held where r²SCAN+rVV10 left them after a search in PBEsol, and corrected for its size", "program": "VASP 6.6.1, with our DFT code for the band gap and the permittivities, and pydefect 0.10.1 for the correction"}, "notes": ["Charges from +1 to −1 were calculated, in a supercell of 48 atoms whose images lie 12.9 Å apart. There, at one mean-value k-point, away from Γ, VASP relaxed twelve defect structures with PBEsol, and then, with r²SCAN+rVV10, the best at each charge that the defect held. A relaxation stops, often at its first step in the second functional, once it is predicted to gain under 4 meV more in the first or 8 meV in the second, and that gain is counted. One that runs out of steps may have up to 50 meV left. The size correction (after Kumagai and Oba) uses a static permittivity of 5.0 to 10.1 by axis.", "Only the nearest neighbours are listed, so longer bonds may be left out.", "Spin–orbit coupling is left out, though it is strong in the 5d shell of Hf, so any level or spin that involves that shell is less sure.", "The remaining notes are on the crystal's structure and ground state.", "The gap of a halide in r²SCAN+rVV10 is typically 25 to 35% too narrow, by our tests.", "With spin–orbit coupling a gap in r²SCAN+rVV10 is usually too narrow, so it needn't be nearer the real one than the gap without."], "caution": "Some of these results are doubtful; see the notes after them.", "structure": {"cell": {"a": 7.173, "c": 20.402}, "sites": [["Sc", "6c", 0, 0, 0.1664], ["I", "18f", 0.0007, 0.3459, 0.4182]], "relaxed_in": "r²SCAN+rVV10", "starting_structure": "a calculated one from the Materials Cloud three-dimensional crystals database, as copied in the data set Massive Atomic Diversity"}, "values": {"host_band_gap_eV": 3.04, "stable_charges": [1, 0], "further_charges_may_be_stable": true, "transition_levels": [{"charges": "+1/0", "above_valence_band_eV": 2.25, "below_conduction_band_eV": 0.79}]}, "ground_state": {"method": "r²SCAN+rVV10", "program": "our DFT code", "energy_above_hull_meV_per_atom": 0, "magnetic_order": "none"}, "notes_on_the_results": {"notes": ["VASP then ran HSE06 on three of the defect's structures and on the perfect cell, with the atoms held. Those are the states that were stable in r²SCAN or might become so, with any other spin that lay lowest in PBEsol but that neither of the two could hold, and the hybrid hasn't tested any other charge. The valence-band top is the perfect cell's highest level, moved by r²SCAN's step from its k-point to the true top, and the gap of 3.0 eV is HSE06's by our DFT code. These values leave out spin–orbit coupling, which narrows the ground state's gap by 0.35 eV.", "As the Fermi level rises through the gap, the defect's charge goes from +1 to 0. (+1/0) lies 2.25 eV above the valence-band top and 0.79 eV below the conduction-band bottom. No negative state was found to be stable in the gap (though the crossing (0/−1) lies only 0.02 eV inside the conduction band).", "Counting from the valence-band top, the study from r²SCAN+rVV10's energies, in the same gap, has (+1/0) at 2.23 eV.", "At a charge of +1, it has 6 I at 2.85 Å, where Sc had 6 I at 2.88 Å. At a charge of 0, with one unpaired electron and 94% of the atoms' spin on one Hf and one Sc, it has 6 I at 2.82 to 2.94 Å, where Sc had 6 I at 2.88 Å.", "Where Hf has a partly filled d or f shell, its levels are less sure, since its structures and spins come from semilocal functionals, and a hybrid too can misplace such a shell. At a charge of −1 the extra electrons spread widely from each of the search's usual starting structures that settled in PBEsol, whose conduction band lies too low. So four distorted starting structures were relaxed again at a k-point where that band lies 0.08 eV higher. None gave a settled structure with those electrons localised in the gap. A DX centre isn't ruled out.", "HSE06 often makes so wide a gap too narrow, by a few tenths of an eV or, in the widest, by over 2 eV, so levels may lie further from one edge or both than is given, and one just inside the true gap may be missed."], "on_the_method": {"known_error": "Twenty donors' levels were 0.13 eV from measured ones on average, but the eight deeper than 0.1 eV were 0.3 off and the worst 1.2."}}, "run_times": {"this_property": ["Our DFT code, r²SCAN single point, 2 runs (8 atoms): 8 s (50 k-points) and 11 s (162 k-points) on 4 vCPUs (AMD EPYC).", "Our DFT code, r²SCAN single point with band energies, 3 runs (8 atoms, 50 k-points): from 12 s (bands at 19 k-points) to 16 s (bands at 41 k-points) on 4 vCPUs (AMD EPYC), summing to 41 s.", "Our DFT code, HSE06 single point with band energies (8 atoms, 50 k-points, bands at 3 k-points): 2.4 min on 16 vCPUs (Intel Xeon).", "Our DFT code, r²SCAN single point with band energies (8 atoms, 4×4×4 k-mesh, bands at 4 k-points): 8 s on 4 vCPUs (Intel Xeon).", "Our DFT code, r²SCAN DFPT Γ-point phonons, permittivity and Born charges with their ground state (8 atoms, 4×4×4 k-mesh, further k-points of its own for the field's response): 45 s on 16 vCPUs (Intel Xeon).", "pydefect, finite-size charge corrections, 13 runs: 2 to 4 s each on 4 vCPUs (AMD EPYC), summing to 39 s.", "Its runs, timed or not, include those on the perfect crystal, and the semilocal search for the defect's structures."]}}